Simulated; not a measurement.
{"formula": "Ti3Te2", "space_group": "I4/mmm", "property": "magnetic moments under pressure", "method": {"name": "r²SCAN+rVV10, from cells of slightly less and more volume with the shape and atoms relaxed, at 0 K", "program": "dft", "known_error": "In our tests of r²SCAN on three strongly magnetic metals, the net moment's fall with pressure was within 12% of the measured one in two of them, but three times too small in YFe₂, and in 29 crystals whose d ln m/d ln V was 1 or more, another meta-GGA found no magnetic order in half, and typically differed by a factor of two in the rest."}, "notes": ["Its molecules, chains or layers are only weakly bound to one another, so the modulus, and any slope per GPa, is rough.", "The values leave out spin–orbit coupling."], "caution": "The crystal's structure or ground state is in some doubt; see the notes after the results.", "structure": {"cell": {"a": 3.524, "c": 17.754}, "sites": [["Ti", "2a", 0, 0, 0], ["Ti", "4e", 0, 0, 0.4141], ["Te", "4e", 0, 0, 0.1597]], "relaxed_in": "r²SCAN+rVV10", "starting_structure": "a calculated one from the Alexandria database"}, "values": {"log_moment_slope_with_log_volume": 1.02, "hydrostatic_bulk_modulus_GPa": 40.9}, "ground_state": {"method": "r²SCAN+rVV10", "program": "dft", "energy_above_hull_meV_per_atom": 75, "magnetic_order": "antiferromagnetic"}, "notes_on_the_results": {"notes": ["With 2% less and more volume (steps of 0.02 in ln V), and the shape and atoms relaxed, in the same magnetic order, the pressure changes by +0.90 and −0.73 GPa, which is a bulk modulus of 40.9 GPa. Each 1% of volume changes a by 0.15% and c by 0.69%.", "The integral of the spin density's size, which is 0.36 μB per atom, changes by −1.94% when squeezed and by +2.15% when stretched, so d ln m/d ln V is 1.02.", "The remaining notes are on the crystal's structure and ground state.", "Only some starts reach its moments, and DFT often gives such a metal moments that the real one lacks, so this one's may not be real."]}, "run_times": {"this_property": ["r²SCAN+rVV10 relaxation in a fixed cell, 6 runs (10 atoms, 400 k-points, spin-polarised): from 18 s (1 step) to 37 s (4 steps) on 16 vCPUs (AMD EPYC), summing to 2.8 min."]}}